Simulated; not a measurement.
{"series": "Guests making the same hops into vacancies of amorphous Cu₅₀Ta₅₀, in which only the guest changes", "guest": "Mg", "host": "amorphous Cu₅₀Ta₅₀", "what": "One Mg atom on a site of Cu or Ta, hopping into a vacancy of that site's element beside it. A real glass needn't diffuse by vacancies, which can close up, above all when it's warm.", "method": "Plane-wave PAW DFT in our DFT code, in neutral cells at the host's own lattice, with a Gaussian smearing of 0.1 eV and no vibrational terms. r²SCAN relaxed the atoms to about 0.025 eV/Å, and ran climbing-image elastic bands to 0.06, at the one k-point (¼, ¼, ¼) and without the program's default test that a top has only one unstable direction. Its energies are single points with a search for lower electronic states, on a shifted 2×2×2 mesh, with a smooth cutoff centred on 510 eV, and are extrapolated to no smearing. PBEsol and RPBE have the same structures, scaled to the host's volume in that functional, with no relaxation or search of their own, so a very low barrier can come out negative. They start from r²SCAN's state, or for a foreign guest from V to Ni afresh, with a moment on it.", "search": "The learned potential PET-MAD-S 1.6 tried 24 random vacancies, each with up to three of its nearest like atoms. 12 stayed open at both ends of a hop with a barrier, and each took its easiest such hop. r²SCAN ran 10 of them for the host's own atom, and these are among those that it confirmed. So they aren't a fair sample of all its sites, and probably favour that atom over a guest. A guest starts from that atom's band. The potential also relaxed three bowed paths for it, and r²SCAN ran the lowest that went another way, if that was about as low. Other neighbours' hops, and the vacancy's way back round the guest, weren't tried.", "definitions": "The substitution energy is that of exchanging a host atom for the guest, with both elements as reservoirs. It and the binding count from any lower state to which the host relaxed once its atom was put back (host_settled_by_eV). A vacancy's formation energy is against its own element too. The binding is positive where the guest makes the vacancy cheaper to form. The barrier is the path's top over its start. The activation over the host's own atom is the guest's barrier, less that atom's on the same hop and less the binding. An element's reference is its crystal, relaxed in each functional: hexagonal close-packed Mg; face-centred cubic Cu; body-centred cubic Ta. A rate is (kT/h) exp(−barrier/kT), with that prefactor assumed, for a guest that is already at the start. It ignores the hop back, and so is no rate of diffusion. Neighbours lie within 0.45 Å of the sum of the two covalent radii. Charges and volumes are Bader's, and are null where the program warned of unstable basins at or beside the guest, and for Be, whose charges proved erratic. Moments are Hirshfeld's, and in a host that is otherwise no magnet a small one on the cell alone may be an artefact. atoms_near lists those within 3.6 Å of the guest, by their x, y and z from it in Å. band is at the one k-point, and gives each image's distance of the guest from its start in Å, and its energy in eV. Of the other bands, an unfinished one was usually stopped as too high, so its top is no saddle, and one to no well ends under 0.05 eV below its top. band's_warnings are the program's own codes. estimated_change_at_a_relaxed_volume_eV comes from the pressures and the bulk modulus, and isn't included in any value.", "lab_check": "This missed its check. In 14 cases in glasses of metals alone, changes between guests in the main method's mean activation over the host's own atom were set against those in measured activation energies of diffusion (Hahn et al., 1987; Dörner and Mehrer, 1991; Sharma et al., 1994; Faupel et al., 2003). They were off by a mean of 0.28 eV, or 99% of their measured size, and 3 of the 6 over 0.3 eV had the right sign. No barrier, binding, substitution energy or vacancy's energy was checked by itself.", "known_errors": "Sites differ, and one guest's barriers in one host scatter by a median 60% of their mean. A missed path leaves a barrier too high. Twice as many bowed paths from another seed moved 48 barriers by a mean of 0.000 eV (0.0% of their mean size). Going from the one k-point to the mesh moved 1309 barriers of voids and vacancies by a mean of 0.05 eV (5% of their mean size), and a 3×3×3 mesh then moved 16 voids' barriers by a mean of 0.02 eV (1% of their mean size). VASP's r²SCAN, on the same structures, differed from 23 barriers by a mean of 0.005 eV (0.5% of their mean size). The test of a top's order left 13 voids' barriers unchanged, 12 of them in metallic glasses. Three more, in trial cells of nitrides, gave no comparison, as the repeat found a lower start. No larger cell was tried.", "the_host": {"cells": "3 periodic cells with no surface, chosen from four or five for a low energy and no strong Bragg peak, though so small a cell can be partly ordered or demixed. Learned potentials quenched them from the melt (NEP89, under 1 GPa, at about 2 K/ps; PET-MAD-S 1.6 at about 50 K/ps). The learned PET-MAD-S 1.6 annealed each briefly and kept whichever of 550 or more local disturbances, swaps of unlike atoms among them, lowered it, and r²SCAN relaxed it to about zero stress. Such a glass can still settle further, and a deposited film can be more porous, less pure or crystalline.", "atoms_in_a_cell": {"Cu": 50, "Ta": 50}, "in_r²SCAN_without_spin": {"density_g_cm3": 13.54, "one_cell's_rough_bulk_modulus_GPa": 190, "states_at_the_Fermi_level_per_eV_and_atom": 0.66}}, "over_the_hops": {"on_Cu_sites": {"substitution_energy_eV": {"count": 2, "mean": {"r²SCAN": 0.8, "PBEsol": 0.81, "RPBE": 0.73}, "r²SCAN's_range": [0.67, 0.92], "r²SCAN's_standard_error": 0.13, "methods'_agreement_beyond_0.05_eV": {"on_each_member's_sign": {"agree": 2, "disagree": 0}, "on_each_pair's_order": {"agree": 1, "disagree": 0}}}, "binding_to_the_vacancy_eV": {"count": 2, "mean": {"r²SCAN": 0.26, "PBEsol": 0.25, "RPBE": 0.29}, "r²SCAN's_range": [0.07, 0.46], "r²SCAN's_standard_error": 0.19, "methods'_agreement_beyond_0.05_eV": {"on_each_member's_sign": {"agree": 1, "disagree": 0, "too_close_to_tell": 1}, "on_each_pair's_order": {"agree": 1, "disagree": 0}}}, "barrier_eV": {"count": 1, "mean": {"r²SCAN": 0.88, "PBEsol": 0.81, "RPBE": 0.72}, "methods'_agreement_beyond_0.05_eV": {"on_each_member's_sign": {"agree": 1, "disagree": 0}}}, "activation_over_the_host's_own_atom_eV": {"count": 1, "mean": {"r²SCAN": -0.32, "PBEsol": -0.32, "RPBE": -0.34}, "methods'_agreement_beyond_0.05_eV": {"on_each_member's_sign": {"agree": 1, "disagree": 0}}}}, "on_Ta_sites": {"substitution_energy_eV": {"count": 2, "mean": {"r²SCAN": 0.75, "PBEsol": 0.75, "RPBE": 0.65}, "r²SCAN's_range": [0.37, 1.14], "r²SCAN's_standard_error": 0.39, "methods'_agreement_beyond_0.05_eV": {"on_each_member's_sign": {"agree": 2, "disagree": 0}, "on_each_pair's_order": {"agree": 1, "disagree": 0}}}, "binding_to_the_vacancy_eV": {"count": 1, "mean": {"r²SCAN": 0.73, "PBEsol": 0.75, "RPBE": 0.73}, "methods'_agreement_beyond_0.05_eV": {"on_each_member's_sign": {"agree": 1, "disagree": 0}}}, "barrier_eV": {"count": 1, "mean": {"r²SCAN": 0.14, "PBEsol": 0.09, "RPBE": 0.1}, "methods'_agreement_beyond_0.05_eV": {"on_each_member's_sign": {"agree": 1, "disagree": 0}}}, "activation_over_the_host's_own_atom_eV": {"count": 1, "mean": {"r²SCAN": -1.21, "PBEsol": -1.24, "RPBE": -1.23}, "methods'_agreement_beyond_0.05_eV": {"on_each_member's_sign": {"agree": 1, "disagree": 0}}}}}, "hops": [{"hop": 1, "cell": 1, "between_sites_of": "Cu", "no_barrier": "From both sites the guest relaxed to within 1 Å of one place, so it makes no hop between them.", "substitution_energy_eV": {"r²SCAN": 0.67, "PBEsol": 0.72, "RPBE": 0.61}, "binding_to_the_vacancy_eV": {"r²SCAN": 0.46, "PBEsol": 0.47, "RPBE": 0.49}, "barrier_of_the_host's_own_atom_eV": {"r²SCAN": 0.41, "PBEsol": 0.36, "RPBE": 0.22}, "vacancy's_formation_energy_with_no_guest_eV": {"r²SCAN": 1.81, "PBEsol": 1.83, "RPBE": 1.63}, "in_r²SCAN": {"with_no_vacancy": {"distance_from_the_site_Å": 0.1, "neighbours": {"Cu": {"count": 5, "shortest_Å": 2.45, "mean_Å": 2.63}, "Ta": {"count": 8, "shortest_Å": 2.8, "mean_Å": 3.02}}, "charge_e": null, "moment_μB": 0.0}, "at_the_start": {"neighbours": {"Cu": {"count": 3, "shortest_Å": 2.63, "mean_Å": 2.78}, "Ta": {"count": 8, "shortest_Å": 2.81, "mean_Å": 3.02}}, "charge_e": 1.53, "volume_Å³": 5.8, "moment_μB": 0.0, "atoms_near": "Cu -1.30 1.14 -1.98; Cu -1.33 2.41 0.01; Ta 1.70 -1.66 -1.51; Ta -2.88 0.11 0.42; Ta 2.48 1.03 1.15; Ta -1.21 1.19 2.39; Cu 0.85 0.63 -2.76; Ta 1.41 -1.66 2.01; Ta -1.38 -1.57 -2.14; Cu 0.62 2.78 1.42; Ta 1.14 2.79 -1.18; Ta -0.11 -3.34 -0.18; Ta 3.24 0.67 -1.41"}}}, {"hop": 2, "cell": 1, "between_sites_of": "Ta", "barrier_eV": {"r²SCAN": 0.14, "PBEsol": 0.09, "RPBE": 0.1}, "end_over_start_eV": {"r²SCAN": 0.03, "PBEsol": 0.01, "RPBE": 0.02}, "substitution_energy_eV": {"r²SCAN": 1.14, "PBEsol": 1.13, "RPBE": 1.01}, "binding_to_the_vacancy_eV": {"r²SCAN": 0.73, "PBEsol": 0.75, "RPBE": 0.73}, "activation_over_the_host's_own_atom_eV": {"r²SCAN": -1.21, "PBEsol": -1.24, "RPBE": -1.23}, "barrier_of_the_host's_own_atom_eV": {"r²SCAN": 0.62, "PBEsol": 0.58, "RPBE": 0.61}, "vacancy's_formation_energy_with_no_guest_eV": {"r²SCAN": 2.24, "PBEsol": 2.27, "RPBE": 2.0}, "log10_of_the_hop's_rate_per_s": {"100 °C": {"r²SCAN": 11.0, "PBEsol": 11.6, "RPBE": 11.5, "spread": 0.6}, "400 °C": {"r²SCAN": 12.1, "PBEsol": 12.5, "RPBE": 12.4, "spread": 0.4}}, "in_r²SCAN": {"with_no_vacancy": {"distance_from_the_site_Å": 0.1, "neighbours": {"Cu": {"count": 4, "shortest_Å": 2.63, "mean_Å": 2.71}, "Ta": {"count": 10, "shortest_Å": 2.67, "mean_Å": 3.06}}, "charge_e": 1.56, "volume_Å³": 5.3, "moment_μB": 0.0}, "at_the_start": {"neighbours": {"Cu": {"count": 4, "shortest_Å": 2.6, "mean_Å": 2.68}, "Ta": {"count": 8, "shortest_Å": 3.0, "mean_Å": 3.2}}, "charge_e": 1.57, "volume_Å³": 6.2, "moment_μB": 0.0, "atoms_near": "Cu 1.14 -1.79 1.50; Cu -0.02 -0.52 -2.59; Cu -0.84 -0.49 2.50; Cu 0.11 1.81 -2.12; Ta 1.57 2.54 0.27; Ta -2.83 0.81 0.82; Ta 2.09 -1.99 -1.03; Ta -2.43 0.74 -1.77; Ta -1.22 3.04 -0.07; Ta 1.66 0.52 2.81; Ta -0.56 2.24 2.40; Ta 2.69 0.89 -2.05"}, "at_the_top": {"neighbours": {"Cu": {"count": 4, "shortest_Å": 2.57, "mean_Å": 2.74}, "Ta": {"count": 5, "shortest_Å": 2.96, "mean_Å": 3.16}}, "charge_e": 1.57, "volume_Å³": 6.5, "moment_μB": 0.0, "atoms_near": "Cu 0.51 0.11 -2.51; Cu 1.67 -1.14 1.65; Cu -0.32 0.14 2.64; Ta -2.38 1.46 0.98; Ta -1.99 1.42 -1.66; Ta 2.60 -1.34 -0.86; Cu 0.60 2.38 -1.94; Ta 0.47 -3.24 0.18; Cu -0.47 -2.27 2.41; Cu -2.53 -0.83 2.26; Ta -3.34 -0.94 -0.69; Cu -1.66 -2.85 -1.34; Ta 1.99 2.97 0.41"}, "moving_most_across_the_top": "the guest", "at_the_end": {"neighbours": {"Cu": {"count": 7, "shortest_Å": 2.64, "mean_Å": 2.91}, "Ta": {"count": 6, "shortest_Å": 2.93, "mean_Å": 3.08}}, "charge_e": 1.57, "volume_Å³": 6.2, "moment_μB": 0.0}, "jump_Å": 1.56, "neighbours_left_behind": 6, "other_atoms_that_moved_over_1_Å": [], "band": [[0.0, 0.0], [0.2, 0.03], [0.4, 0.08], [0.8, 0.15], [1.0, 0.13], [1.3, 0.06], [1.6, 0.02]], "moved_with_spin": false, "rise_in_the_cell's_pressure_from_start_to_top_GPa": -0.03, "estimated_change_at_a_relaxed_volume_eV": {"barrier": 0.0}}}, {"hop": 3, "cell": 2, "between_sites_of": "Ta", "no_barrier": "The guest hardly rests at its start, as its path rises by under 0.05 eV, on the band or in the single points.", "no_binding": "The guest's places with and without the vacancy are 1.1 Å apart, so the difference between two sites might count as binding.", "substitution_energy_eV": {"r²SCAN": 0.37, "PBEsol": 0.38, "RPBE": 0.28}, "barrier_of_the_host's_own_atom_eV": {"r²SCAN": 0.22, "PBEsol": 0.18, "RPBE": 0.2}, "vacancy's_formation_energy_with_no_guest_eV": {"r²SCAN": 2.41, "PBEsol": 2.34, "RPBE": 2.19}, "in_r²SCAN": {"with_no_vacancy": {"distance_from_the_site_Å": 0.2, "neighbours": {"Cu": {"count": 6, "shortest_Å": 2.44, "mean_Å": 2.7}, "Ta": {"count": 7, "shortest_Å": 2.85, "mean_Å": 3.07}}, "charge_e": 1.56, "volume_Å³": 5.4, "moment_μB": 0.0}, "at_the_start": {"neighbours": {"Cu": {"count": 5, "shortest_Å": 2.5, "mean_Å": 2.69}, "Ta": {"count": 5, "shortest_Å": 2.86, "mean_Å": 3.03}}, "charge_e": 1.56, "volume_Å³": 5.9, "moment_μB": 0.0, "atoms_near": "Cu 1.13 -1.42 1.72; Cu 1.04 1.18 2.05; Cu -1.68 1.82 -0.90; Cu -1.20 2.03 1.41; Ta -1.79 -0.52 -2.17; Ta -0.17 -2.88 -0.49; Cu 2.48 0.81 -1.48; Ta 0.89 2.93 -0.26; Ta 0.91 -1.32 -2.67; Ta 0.39 1.54 -2.76; Cu 3.23 -0.78 0.55; Ta -2.92 -2.06 -0.10; Ta -1.32 -2.46 2.23; Cu 3.09 1.66 0.74"}}}, {"hop": 4, "cell": 3, "between_sites_of": "Cu", "barrier_eV": {"r²SCAN": 0.88, "PBEsol": 0.81, "RPBE": 0.72}, "end_over_start_eV": {"r²SCAN": 0.29, "PBEsol": 0.28, "RPBE": 0.18}, "substitution_energy_eV": {"r²SCAN": 0.92, "PBEsol": 0.91, "RPBE": 0.84}, "binding_to_the_vacancy_eV": {"r²SCAN": 0.07, "PBEsol": 0.03, "RPBE": 0.09}, "activation_over_the_host's_own_atom_eV": {"r²SCAN": -0.32, "PBEsol": -0.32, "RPBE": -0.34}, "barrier_of_the_host's_own_atom_eV": {"r²SCAN": 1.14, "PBEsol": 1.1, "RPBE": 0.97}, "vacancy's_formation_energy_with_no_guest_eV": {"r²SCAN": 0.45, "PBEsol": 0.48, "RPBE": 0.47}, "log10_of_the_hop's_rate_per_s": {"100 °C": {"r²SCAN": 1.0, "PBEsol": 1.9, "RPBE": 3.2, "spread": 2.2}, "400 °C": {"r²SCAN": 6.5, "PBEsol": 7.1, "RPBE": 7.8, "spread": 1.3}}, "in_r²SCAN": {"with_no_vacancy": {"distance_from_the_site_Å": 0.4, "neighbours": {"Cu": {"count": 7, "shortest_Å": 2.5, "mean_Å": 2.75}, "Ta": {"count": 6, "shortest_Å": 2.73, "mean_Å": 2.95}}, "charge_e": 1.53, "volume_Å³": 5.2, "moment_μB": 0.0}, "at_the_start": {"neighbours": {"Cu": {"count": 6, "shortest_Å": 2.43, "mean_Å": 2.7}, "Ta": {"count": 6, "shortest_Å": 2.76, "mean_Å": 2.95}}, "charge_e": 1.53, "volume_Å³": 5.2, "moment_μB": 0.0, "atoms_near": "Cu 1.61 1.20 1.36; Cu -0.57 0.27 -2.46; Cu 1.54 1.63 -1.19; Cu -1.02 -2.29 0.76; Ta 1.84 -1.75 1.08; Ta -2.65 -0.42 -0.76; Ta -1.87 0.08 2.11; Ta -0.89 2.56 -0.96; Cu 0.53 -0.49 2.85; Ta 1.48 -1.34 -2.17; Cu -0.93 -2.47 -1.68; Cu -2.53 1.95 0.78; Ta 3.49 -0.02 -0.33"}, "at_the_top": {"neighbours": {"Cu": {"count": 4, "shortest_Å": 2.41, "mean_Å": 2.62}, "Ta": {"count": 7, "shortest_Å": 2.61, "mean_Å": 3.06}}, "charge_e": 1.52, "volume_Å³": 5.5, "moment_μB": 0.0, "atoms_near": "Cu -1.46 -1.30 1.42; Cu -1.70 -1.32 -1.15; Cu -0.75 1.70 -1.61; Ta 1.67 0.72 -1.87; Ta 1.53 -0.29 2.14; Ta -2.80 0.94 -0.13; Ta -1.32 1.08 2.46; Cu -0.42 -0.49 -3.09; Ta 2.90 -1.33 -0.24; Cu 1.21 2.98 -0.41; Cu 1.10 2.47 2.04; Ta 3.14 1.41 0.56; Ta 0.43 -3.34 1.03"}, "moving_most_across_the_top": "the guest", "at_the_end": {"neighbours": {"Cu": {"count": 4, "shortest_Å": 2.38, "mean_Å": 2.68}, "Ta": {"count": 6, "shortest_Å": 2.74, "mean_Å": 2.86}}, "charge_e": 1.5, "volume_Å³": 5.5, "moment_μB": 0.0}, "jump_Å": 3.11, "neighbours_left_behind": 8, "other_atoms_that_moved_over_1_Å": ["Ta 1.2"], "band": [[0.0, 0.0], [0.3, 0.16], [0.5, 0.37], [1.0, 0.66], [1.6, 0.88], [2.2, 0.69], [2.8, 0.45], [3.1, 0.4]], "moved_with_spin": false, "rise_in_the_cell's_pressure_from_start_to_top_GPa": 0.29, "estimated_change_at_a_relaxed_volume_eV": {"barrier": 0.0}}}], "run_times": ["r²SCAN relaxations and elastic bands in our DFT code, for a hop into a vacancy, 3 runs (99 atoms): 32 to 36 s each on one H200.", "searches for lower electronic states, and single points in r²SCAN, PBEsol and RPBE, in our DFT code, 6 runs (99 to 100 atoms): 49 to 163 s each on one H200.", "a search for paths on the learned potential PET-MAD-S 1.6, 4 runs (99 atoms): 37 to 475 s each on 4 vCPUs (Intel Xeon).", "r²SCAN relaxations and elastic bands in our DFT code, for a hop into a vacancy, 5 runs (99 atoms): 32 to 52 s each on one H100.", "searches for lower electronic states, and single points in r²SCAN, PBEsol and RPBE, in our DFT code, 9 runs (99 to 100 atoms): 55 to 191 s each on one H100.", "r²SCAN relaxations in our DFT code, of a guest on the host's site, 4 runs (100 atoms): 333 to 1,100 s each on 8 vCPUs (Intel Xeon).", "r²SCAN relaxation of an element's crystal in our DFT code, 3 runs (1 to 2 atoms): 7 to 11 s each on 8 vCPUs (AMD EPYC).", "PBEsol relaxation of an element's crystal in our DFT code, 3 runs (1 to 2 atoms): 6 to 8 s each on 8 vCPUs (AMD EPYC).", "RPBE relaxation of an element's crystal in our DFT code, 3 runs (1 to 2 atoms): 7 to 9 s each on 8 vCPUs (AMD EPYC)."]}